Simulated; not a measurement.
{"formula": "Hf2V3Al", "space_group": "R-3m", "property": "barrier to an atom's migration", "of": {"atom": "V", "mechanism": "vacancy", "path": "the easiest"}, "method": {"name": "a search for hops in the learned potential PET-OMat, which gave no path to be calculated in r²SCAN", "program": "UPET 0.3.1 and ASE 3.30", "known_error": "For vacancies in eight pure metals in our tests, plain r²SCAN missed measured barriers by 0.12 eV on average."}, "notes": ["Within one search, any second potential only recalculates the energies, with no atom moved, and its figures aren't given here.", "The values leave out spin–orbit coupling.", "The remaining notes are on the crystal's structure and ground state.", "r²SCAN can give a metal moments that are too large, or that the real one lacks, and can choose the wrong order."], "caution": "Some of these results are doubtful; see the notes after them.", "values": {"barrier_eV": null}, "structure": {"cell": {"a": 5.156, "c": 13.288}, "sites": [["Hf", "6c", 0, 0, 0.378], ["V", "9d", 0.5, 0, 0.5], ["Al", "3a", 0, 0, 0]], "relaxed_in": "r²SCAN", "starting_structure": "a calculated one from the Alexandria database"}, "ground_state": {"method": "r²SCAN", "program": "dft", "energy_above_hull_meV_per_atom": 48, "magnetic_order": "antiferromagnetic"}, "notes_on_the_results": {"notes": ["No barrier is given, since in the learned potential PET-OMat an atom of Al leaves its own site and fills the vacancy, which is then no longer one of V.", "The search ran in the learned potential PET-OMat, in a supercell of 48 atoms that repeats every 10.3 Å, with the crystal's lattice held. The vacancy and its saddles were then relaxed again in a cell of 288 atoms (18.1 Å), whose energies are given.", "The vacancy can rest in several forms. The lowest turned up only along one of the paths, and is split, with one V between two empty sites that lie 5.34 Å apart (that V has 4 V at 2.57 to 2.65 Å and 1 Al at 2.73 Å, and 1 atom of Al has moved 2.6 Å). Another, which is 0.11 eV higher, is on a single site.", "Energies are counted from the vacancy's lowest form. The lowest hops are one of 2.58 Å along a, with its saddle at 0.38 eV; one of 5.34 Å along ⟨−1 1 1⟩, at 3.52 eV; one of 5.16 Å along a, at 4.10 eV; one of 4.67 Å along ⟨1 −1 2⟩, at 4.15 eV; one of 5.93 Å, at 4.45 eV. Of 6 candidate hops, all were followed to a saddle.", "As the potential relaxes them, without DFT, the hops that it followed to a saddle cross the crystal in the ab plane at 0.38 eV, which fails a check and may be far off. That figure doesn't count as a value. Every barrier, place, length and energy here, but the perfect crystal's, comes from structures that the learned potential relaxed and DFT didn't.", "The remaining notes are on the crystal's structure and ground state.", "In its magnetic order, a distortion strains the crystal by up to 1.5% and shifts atoms by up to 0.09 Å, which is averaged out in the structure that is given."]}, "run_times": {"this_property": ["The learned potential PET-OMat, relaxations and nudged elastic bands for a vacancy's hops, then single points of the smaller cell in MACE-MPA-0 (47 atoms, at least 6 paths, minima and saddles relaxed again with 287 atoms): 56 min on 16 vCPUs (AMD EPYC)."]}}